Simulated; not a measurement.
{"series": "CH3* → CH2* + H* on Al₃Sc(111)", "what_changes": "the layer that covers the face", "about": "These values are gathered from the members' own records, and the series may have further members that aren't given here. A pair of members is compared in the methods that have both. The methods disagree on it if two put it in opposite orders, each by more than any stated margin, and it's otherwise too close to tell if one is within that margin. Signs are counted likewise. A percentage is null where the mean size is within the margin. Agreement between methods doesn't show that they're right.", "quantities": [{"quantity": "the top above the reactants, in eV", "methods_and_checks": ["Plane-wave PAW DFT. rev-vdW-DF2 made the structures and vibrations, from starts that learned potentials proposed, and r²SCAN+rVV10, optB88-vdW and RPBE are single points on those structures. optB88-vdW is close kin to rev-vdW-DF2, so their agreement shows little. RPBE has no dispersion, so it binds large fragments too weakly, to the slab and to each other. A star marks what is adsorbed. Energies are electronic, with no zero-point energy unless they say so. PET-MAD ran with D3 dispersion. A covered cell keeps its whole layer, and no barrier to getting through that is counted. Against 15 barriers of small molecules on Ru, Rh, Ir and NiAl, derived from measurements (three are those of functionals that match molecular beams, one of them RPBE), the mean absolute error was 0.41 eV (46% of the mean size) in rev-vdW-DF2, 0.50 (55%) in r²SCAN+rVV10, 0.35 (39%) in optB88-vdW and 0.16 (18%) in RPBE. On average rev-vdW-DF2 put the 7 from the gas 0.56 eV (77%) too low, the 5 splittings on the surface 0.29 eV (31%) too low and the 3 recombinations 0.28 eV (22%) too high. In rev-vdW-DF2, 29 differences between them of over 0.2 eV (0.87 on average) were 58% off, and 86% had the right sign. So rev-vdW-DF2 missed our pass mark (0.2 eV and 25%, with differences under 50% off and 85% right in sign). RPBE met it. Trends between faces are barely tested. No measured case had a halogen, a precursor or a large ligand, or was on Mo or a silicide. That check is of clean faces. Among spectators only two values were checked, water's binding among O on Ru and CO's barrier to burning among O on Rh (with 0.44 of a layer, against the measured 0.5), and the mean absolute error was 0.18 eV (20% of the mean size) in rev-vdW-DF2, 0.33 (37%) in r²SCAN+rVV10, 0.18 (21%) in optB88-vdW and 0.27 (30%) in RPBE. These are too few for a pass."], "members": [{"member": "none", "rev-vdW-DF2": 0.99, "r²SCAN+rVV10": 1.02, "optB88-vdW": 1.04, "RPBE": 1.11}, {"member": "CH3*, 10 in the cell, or 8.6 a nm²", "rev-vdW-DF2": 1.14, "r²SCAN+rVV10": 1.24, "optB88-vdW": 1.15, "RPBE": 1.17}], "agreement": {"margin": 0.05, "all methods but RPBE": {"on_each_member's_sign": {"agree": 2, "disagree": 0}, "on_each_pair's_order": {"agree": 1, "disagree": 0}}, "all methods": {"on_each_member's_sign": {"agree": 2, "disagree": 0}, "on_each_pair's_order": {"agree": 1, "disagree": 0}}, "r²SCAN+rVV10 against rev-vdW-DF2": {"on_each_member's_sign": {"agree": 2, "disagree": 0}, "on_each_pair's_order": {"agree": 1, "disagree": 0}, "mean_difference": 0.065, "mean_absolute_difference_as_percent_of_the_mean_size": 6.1, "mean_absolute_difference_in_changes_between_members_as_percent_of_their_mean_size": 46.7}, "optB88-vdW against rev-vdW-DF2": {"on_each_member's_sign": {"agree": 2, "disagree": 0}, "on_each_pair's_order": {"agree": 1, "disagree": 0}, "mean_difference": 0.03, "mean_absolute_difference_as_percent_of_the_mean_size": 2.8, "mean_absolute_difference_in_changes_between_members_as_percent_of_their_mean_size": 26.7}, "RPBE against rev-vdW-DF2": {"on_each_member's_sign": {"agree": 2, "disagree": 0}, "on_each_pair's_order": {"agree": 1, "disagree": 0}, "mean_difference": 0.075, "mean_absolute_difference_as_percent_of_the_mean_size": 7.0, "mean_absolute_difference_in_changes_between_members_as_percent_of_their_mean_size": 60.0}}}]}